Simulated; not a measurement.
{"formula": "PrRu2Si2", "space_group": "I4/mmm", "property": "Mössbauer parameters", "of": {"nucleus": "99Ru"}, "method": {"name": "r²SCAN", "program": "our DFT code", "known_error": "In our tests its isomer shifts missed 11 measured ones by 0.06 mm/s on average, of a range of 1.9."}, "notes": ["The parameters are for atoms at rest. Velocities are for the γ ray of 89.4 keV. The coupling is eQVzz, for the excited level's tabulated quadrupole moment Q of +231 mb (Stone, IAEA, INDC(NDS)-0833, 2021).", "The isomer shift is against Ru metal, from the density at the nucleus by a straight line that is fitted to the measured shifts of 11 sites. Four of those are complex ions, which we calculated in salts of our own choice. We haven't compared this nucleus's calculated couplings with measured ones. Any hyperfine field from the 4f moments of Pr is left out.", "The remaining notes are on the crystal's structure and ground state.", "Pr is calculated as trivalent, with its 4f electrons held in the core, so their moment and levels are left out. Its PAW file is pslibrary's, regenerated with an added f projector that was set by agreement with VASP."], "structure": {"cell": {"a": 4.21, "c": 9.88}, "sites": [["Pr", "2a", 0, 0, 0], ["Ru", "4d", 0, 0.5, 0.25], ["Si", "4e", 0, 0, 0.361]], "relaxed_in": "r²SCAN", "starting_structure": "a calculated one from the Materials Project"}, "values": {"sites": {"Ru": {"isomer_shift_mm_per_s": -0.3, "quadrupole_coupling_mm_per_s": 0.45, "Vzz_1e21_V_per_m2": 5.75, "asymmetry": 0, "Vzz_axis": "along c"}}}, "ground_state": {"method": "r²SCAN", "program": "our DFT code", "energy_above_hull_meV_per_atom": 0, "magnetic_order_without_4f_moments": "none"}, "notes_on_the_results": {"notes": ["By Löwdin's projections, Ru's d orbitals hold 7.55 electrons, and dxy + dx²−y² − (dxz + dyz)/2 − dz² is −0.18, with z along the axis of Vzz. These counts move charge from anions to cations, so they compare only between sites with like neighbours, and to about 0.03 electron. A positive imbalance makes Vzz more positive, but uneven p orbitals, which aren't counted, often outweigh it."]}, "run_times": {"this_property": ["Our DFT code, r²SCAN single point with electric field gradients, 2 runs (5 atoms): 10 s (2,025 k-points) and 21 s (4,500 k-points) on 4 vCPUs (AMD EPYC).", "Our DFT code, r²SCAN single point (5 atoms, 972 k-points): 8 s on 4 vCPUs (AMD EPYC).", "Together these used 2.6 vCPU-minutes."]}}